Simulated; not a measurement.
{"series": "Capture at the levels of F_N–In_Ga in wurtzite GaN", "what_changes": "the charge", "about": "These values are gathered from the members' own records, and the series may have further members that aren't given here. A pair of members is compared in the methods that have both. The methods disagree on it if two put it in opposite orders, each by more than any stated margin, and it's otherwise too close to tell if one is within that margin. Signs are counted likewise. A percentage is null where the mean size is within the margin. Agreement between methods doesn't show that they're right.", "quantities": [{"quantity": "the level above the valence band, in eV", "methods_and_checks": ["DFT, in supercells of 120 to 224 sites, with the screened hybrid HSE06, r²SCAN with 1/ε∞ of exact exchange (DD-r²SCAN), the middle-range hybrid HISS and plain r²SCAN. Each has its own band edges and its own curves, along the line between the two charges' minima. A small v is a vacancy. HSE06's levels passed their lab check, missing 55 measured ones, mostly in Si, Ge and GaN, by 0.13 eV on average (10% of the gap), while HISS's and r²SCAN's failed it. HSE06's differences within a host missed by 0.14 eV, nearly their own mean size, its only three in oxides were about 0.4 eV too shallow, and no gate oxide or silicon nitride was checked."], "members": [{"member": "(+2/+1)", "note": "+1 is never the stable charge.", "HSE06": 2.53, "DD-r²SCAN": 2.77, "HISS": 3.03, "r²SCAN": 1.94}, {"member": "(+1/0)", "note": "+1 is never the stable charge. Its own record has further notes. In F_N–In_Ga(0), F has left its site.", "HSE06": 2.2, "DD-r²SCAN": 2.43, "HISS": 2.64, "r²SCAN": 1.62}], "agreement": {"margin": 0.03, "all methods": {"on_each_member's_sign": {"disagree": 0}, "on_each_pair's_order": {"disagree": 0}}, "DD-r²SCAN against HSE06": {"on_each_member's_sign": {"disagree": 0}, "on_each_pair's_order": {"disagree": 0}, "mean_difference": 0.235, "mean_absolute_difference_as_percent_of_the_mean_size": 9.9, "mean_absolute_difference_in_changes_between_members_as_percent_of_their_mean_size": 3.0}, "HISS against HSE06": {"on_each_member's_sign": {"disagree": 0}, "on_each_pair's_order": {"disagree": 0}, "mean_difference": 0.47, "mean_absolute_difference_as_percent_of_the_mean_size": 19.9, "mean_absolute_difference_in_changes_between_members_as_percent_of_their_mean_size": 18.2}, "r²SCAN against HSE06": {"on_each_member's_sign": {"disagree": 0}, "on_each_pair's_order": {"disagree": 0}, "mean_difference": -0.585, "mean_absolute_difference_as_percent_of_the_mean_size": 24.7, "mean_absolute_difference_in_changes_between_members_as_percent_of_their_mean_size": 3.0}}}, {"quantity": "the mean of the two charges' relaxation energies, in eV", "methods_and_checks": ["DFT, in supercells of 120 to 224 sites, with the screened hybrid HSE06, r²SCAN with 1/ε∞ of exact exchange (DD-r²SCAN), the middle-range hybrid HISS and plain r²SCAN. Each has its own band edges and its own curves, along the line between the two charges' minima. A small v is a vacancy. These missed their lab check: 20 in HSE06, mostly in GaN, were too large by 0.17 eV on average (53% of their mean), as an offset and not a factor, though changes within a host were good to 28%."], "members": [{"member": "(+2/+1)", "note": "+1 is never the stable charge. HSE06's, DD-r²SCAN's, HISS's and r²SCAN's rest on an extended curve.", "HSE06": 0.96, "DD-r²SCAN": 1.03, "HISS": 1.08}, {"member": "(+1/0)", "note": "+1 is never the stable charge. Its own record has further notes. In F_N–In_Ga(0), F has left its site.", "HSE06": 0.98, "DD-r²SCAN": 1.01, "HISS": 1.1, "r²SCAN": 0.9}]}, {"quantity": "the classical barrier to capturing an electron, in eV, where the level is in the gap and the curves give one under 2.5", "methods_and_checks": ["DFT, in supercells of 120 to 224 sites, with the screened hybrid HSE06, r²SCAN with 1/ε∞ of exact exchange (DD-r²SCAN), the middle-range hybrid HISS and plain r²SCAN. Each has its own band edges and its own curves, along the line between the two charges' minima. A small v is a vacancy. These missed their lab check: half of 16 in HSE06 were 0.12 to 2.3 eV where the measured activation energy is under 0.09, so a high one doesn't show that the real capture is slow."], "members": [{"member": "(+2/+1)", "note": "+1 is never the stable charge. HSE06's, DD-r²SCAN's, HISS's and r²SCAN's rest on an extended curve.", "HSE06": 0.01, "DD-r²SCAN": 0.0, "HISS": 0.0, "r²SCAN": 0.03}, {"member": "(+1/0)", "note": "+1 is never the stable charge. Its own record has further notes. In F_N–In_Ga(0), F has left its site. HSE06's rests on an extended curve.", "HSE06": 0.0, "DD-r²SCAN": 0.05, "HISS": 0.07, "r²SCAN": 0.0}], "agreement": {"margin": 0.03, "all methods": {"on_each_member's_sign": {"agree": 0, "disagree": 0}, "on_each_pair's_order": {"agree": 0, "disagree": 0}}, "DD-r²SCAN against HSE06": {"on_each_member's_sign": {"agree": 0, "disagree": 0}, "on_each_pair's_order": {"agree": 0, "disagree": 0}, "mean_difference": 0.02, "mean_absolute_difference_as_percent_of_the_mean_size": null, "mean_absolute_difference_in_changes_between_members_as_percent_of_their_mean_size": null}, "HISS against HSE06": {"on_each_member's_sign": {"agree": 0, "disagree": 0}, "on_each_pair's_order": {"agree": 0, "disagree": 0}, "mean_difference": 0.03, "mean_absolute_difference_as_percent_of_the_mean_size": null, "mean_absolute_difference_in_changes_between_members_as_percent_of_their_mean_size": null}, "r²SCAN against HSE06": {"on_each_member's_sign": {"agree": 0, "disagree": 0}, "on_each_pair's_order": {"agree": 0, "disagree": 0}, "mean_difference": 0.01, "mean_absolute_difference_as_percent_of_the_mean_size": null, "mean_absolute_difference_in_changes_between_members_as_percent_of_their_mean_size": null}}}, {"quantity": "the classical barrier to capturing a hole, in eV, where the level is in the gap and the curves give one under 2.5", "methods_and_checks": ["DFT, in supercells of 120 to 224 sites, with the screened hybrid HSE06, r²SCAN with 1/ε∞ of exact exchange (DD-r²SCAN), the middle-range hybrid HISS and plain r²SCAN. Each has its own band edges and its own curves, along the line between the two charges' minima. A small v is a vacancy. These missed their lab check: half of 16 in HSE06 were 0.12 to 2.3 eV where the measured activation energy is under 0.09, so a high one doesn't show that the real capture is slow."], "members": [{"member": "(+2/+1)", "note": "+1 is never the stable charge."}, {"member": "(+1/0)", "note": "+1 is never the stable charge. Its own record has further notes. In F_N–In_Ga(0), F has left its site."}]}]}